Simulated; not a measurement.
{"formula": "La4MgIn2", "space_group": "R-3m", "property": "altermagnetism and spin splitting", "method": {"name": "r²SCAN", "program": "dft", "known_error": "Its classing of a given order agreed with a second analysis for all 137 antiferromagnets in our tests, so it is as sure as the calculated order and structure."}, "notes": ["In the calculated order, spins are parallel out to 6.65 Å, and opposed in all of the La1–La1 pairs at 7.00 Å and in none at 8.65 Å. An element's sites are numbered as they come in the structure. The real crystal's pattern can be another."], "caution": "The crystal's structure or ground state is in some doubt; see the notes after the results.", "values": {"is_altermagnet": false, "largest_spin_moment_within_a_sphere_μB": 0.27}, "structure": {"cell": {"a": 5.534, "c": 26.524}, "sites": [["La", "6c", 0, 0, 0.132], ["La", "6c", 0, 0, 0.3854], ["Mg", "3a", 0, 0, 0], ["In", "6c", 0, 0, 0.2574]], "relaxed_in": "r²SCAN", "starting_structure": "a calculated one from the Alexandria database"}, "ground_state": {"method": "r²SCAN", "program": "dft", "energy_above_hull_meV_per_atom": 72, "magnetic_order": "antiferromagnetic", "kind_of_order_is_decided_in_this_method": false}, "notes_on_the_results": {"notes": ["It isn't an altermagnet, since a translation takes one spin's atoms to the other's, which makes the two spins' bands the same at every k-point. None of the orders that were searched is one.", "The remaining notes are on the crystal's structure and ground state.", "The magnetic order is undecided, since the lowest states are too close to rank with confidence. DFT often gives a metal weak moments that the real one lacks, so this one's may not be real."]}}